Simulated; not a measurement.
{"formula": "ScNiPdZn", "space_group": "F-43m", "property": "orbital make-up of the electronic states", "method": {"name": "r²SCAN, with Löwdin's projections of the states", "program": "our DFT code", "known_error": "In our tests on 61 crystals, our DFT code and VASP agreed within 0.05 eV on a centre and 1 point on a share nine times in ten, but another choice of orbitals often changes a share by 10 to 60% of itself, and typically moves a centre by 0.1 eV, or by 0.3 for an early metal's d and 0.7 for a metal's p."}, "notes": ["Our DFT code projects the states on free atoms' orbitals, made orthogonal by Löwdin's method, and our own script averages over energy, so counts and shares are approximate.", "A shell's centre is the mean energy of the middle 80% of its filled states, over all its element's atoms, and its marks are the means around their 10% and 90% points. Its count includes its share of the bonds, so a formally empty shell has one too.", "In our tests against measurement (in arXiv:1505.05245 and arXiv:2007.11150), r²SCAN put the d states of Zn and Cd 1.6 to 3.2 eV too high.", "Energies are from the Fermi level, and states are counted down to −12 eV, or −17 for Sc 3d and Zn 3d. A shell may have gaps between its marks, so its centre is a mean and needn't be a level. Weight in a distant band can pull a mark far out, and the centre too.", "Densities of states are of both spins, and are converged to about 5%, except beside narrow peaks and in dips. Those at the Fermi level are averaged over about 0.1 eV, so beside a steep edge they take in its tail.", "The rest of the states lies in shells that aren't named, such as most elements' outer s, or in no orbital, as between the atoms. Most metals' empty p shells aren't projected on, so their neighbours' counts and shares take in part of that weight.", "The d shell of Sc is wide enough to take in part of the neighbours' states, so its weight in the filled states and at the Fermi level can be too high."], "values": {"filled_shells": {"Sc 3d": {"electrons_per_atom": 2.0, "centre_eV": -2.57, "lower_mark_eV": -5.4, "upper_mark_eV": -0.4}, "Ni 3d": {"electrons_per_atom": 9.0, "centre_eV": -1.74, "lower_mark_eV": -2.8, "upper_mark_eV": -1.1}, "Pd 4d": {"electrons_per_atom": 9.4, "centre_eV": -3.72, "lower_mark_eV": -5.1, "upper_mark_eV": -2.4}, "Zn 3d": {"electrons_per_atom": 10.0, "centre_eV": -7.23, "lower_mark_eV": -7.3, "upper_mark_eV": -6.9}}, "states_at_the_fermi_level_per_eV_per_atom": 0.63, "mean_states_per_eV_per_atom_in_ranges_from_the_fermi_level": {"−1.5 to 0 eV": 0.63, "−0.3 to 0 eV": 0.75, "0 to 0.3 eV": 0.57, "0 to 1.5 eV": 0.53}, "shares_at_the_fermi_level_percent": {"Sc 3d": 27, "Ni 3d": 26, "Pd 4d": 9, "the rest": 38}, "states_at_the_fermi_level_per_eV_per_atom_of_its_element": {"Sc 3d": 0.68, "Ni 3d": 0.66, "Pd 4d": 0.22, "Zn 3d": 0.009}}, "structure": {"cell": {"a": 6.165}, "sites": [["Sc", "4a", 0, 0, 0], ["Ni", "4c", 0.25, 0.25, 0.25], ["Pd", "4d", 0.75, 0.75, 0.75], ["Zn", "4b", 0.5, 0.5, 0.5]], "relaxed_in": "r²SCAN", "starting_structure": "a calculated one from the Open Quantum Materials Database"}, "ground_state": {"method": "r²SCAN", "program": "our DFT code", "energy_above_hull_meV_per_atom": 61, "magnetic_order": "none"}, "notes_on_the_results": {"notes": ["Within 1.5 eV of the Fermi level the density of states, per eV and atom and averaged over about 0.1 eV, is highest (2.56) at the lower end of that range. Within 1.5 eV of the Fermi level it is lowest (0.19) at −0.55 eV."]}, "run_times": {"this_property": ["Our DFT code, r²SCAN single point with density of states (4 atoms, 10×10×10 k-mesh, 18×18×18 k-mesh for the density of states): 14 s on 4 vCPUs (AMD EPYC)."]}}